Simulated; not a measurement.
{"subject": "A step of wet etching: the Si–N bond of Si(NH₂)₃–NH₂, attacked in water by OH⁻, with 6 further water molecules", "context": "The cluster is a free molecule that stands for one site of silicon nitride, with no lattice to hold it. The etchant is met in TMAH, KOH and ammonia baths. Clusters and etchants are crossed systematically, so this needn't be a workable etch, and one step's rate isn't a film's etch rate.", "cluster_smiles": "N[Si:1](N)(N)[NH2:2]", "etchant_smiles": "[OH-:3]", "numbered_atoms": "1 is the centre, 2 leaves it, and 3 or an atom like it attacks. Protons on N, O, S and halogens are free to move, so the names are of the starting forms.", "total_charge": -1, "method": {"search": "A learned potential (OrbMol-v2), with a correction for the solvent that we fitted to DFT, searched at random for the complexes, intermediates and saddles, with protons passing directly or by way of the other molecules. It kept only paths on which the named etchant breaks the named bond, though a water may bind the centre too, and which leave the cluster's other bonds whole. So an attack by another of the molecules, on another bond or on a capping group may be faster. Most of that search ran on a quicker network that we taught to copy the potential, which then refined the lowest. All structures are closed shells, so no path by way of radicals, or of the solid's own electrons and holes, was searched.", "structures_and_vibrations": "B3LYP-D4 in PySCF, in a C-PCM continuum of water with SMD's radii (but at least 2 Å for metals), then converged the lowest candidates, followed each saddle downhill to both its ends by relaxations in short steps, and gave the vibrations, by differences of its forces. Its basis is def2-SVP on H to F, and def2-TZVP on heavier atoms without the main groups' f functions, with diffuse functions on N, chalcogens and halogens. Every structure, vibration and energy here is from DFT or beyond. ", "energies": "Final energies are single points by PySCF, in the def2-TZVPD basis with density fitting, in SMD's continuum of water at 25 °C, with SMD18's radii for Br and I and at least 2 Å for each metal. Elements past Kr have def2's scalar-relativistic core potentials, and there is no other relativity, no spin–orbit coupling and no counterpoise correction. The second continuum is C-PCM, with 1.2 times the van der Waals radii (1.32 Å for H, and at least 2.4 Å for metals) and no surface tensions. The values in a vacuum are on the same structures. There most ions with two or more negative charges don't bind their last electrons, which only the basis holds in. CCSD(T) is a composite estimate of its basis limit in a vacuum, with ωB97M-V's solvation energy added: Hartree–Fock in quadruple zeta, MP2's correlation extrapolated from triple and quadruple zeta (both by PySCF), and Psi4's DLPNO-CCSD(T) less its local MP2 in triple zeta, with its normal cut-offs, but for a tight one on pairs and looser ones on triples. The bases are jun-cc-pV(n+d)Z for H, B to F and Al to Cl, cc-pwCVnZ for the d block, and aug-cc-pwCVnZ less its highest diffuse shell for the heavier p block, with core potentials from Cu on. The d block's outer cores and the heavier p block's d shells are correlated, and other cores are frozen. On 14 small reactions of ours, the local approximation was 0.014 eV (0.6% of their mean size) from canonical CCSD(T) on average, and at most 0.04 eV (3%), and bound every complex a little too weakly.", "charges_and_bond_orders": "Charges, Wiberg's bond orders (both in intrinsic atomic orbitals) and frontier levels are ωB97M-V's in SMD. Atoms are numbered by their lines in that point's own structure, and angles are in degrees.", "free_energies": "A free energy adds to each method's energy the zero-point and thermal terms of a rigid rotor and harmonic oscillator, with Grimme's free-rotor entropy for soft modes, at 1 mol/L. Each state is the lowest arrangement that was found for it, with no symmetry number or entropy of conformers, so values are for one bond. Changes of conformer and of hydrogen bonds, the moves of protons away from an intermediate's centre or within the reactants' and products' complexes, and a metal's uptake of water are all taken to be fast.", "barriers_and_rates": "The barrier is the largest rise in free energy along the path, from the separate reactants, their complex, or any intermediate that is reached before that rise's top. B3LYP-D4, with estimated thermal terms, judges which minima off the path are so reached. But where such a minimum seemed deep enough to raise the barrier, and its way in lay within about 30 kJ/mol of that top, ωB97M-V at 25 °C settles it for all methods. Every method's barrier is along the path that is lowest by ωB97M-V, which needn't be its own lowest. Rates are Eyring's, with no tunnelling or recrossing. The continuum is that of pure water at 25 °C at every temperature, which is a rough stand-in for a hot or concentrated bath, and its own entropy is counted in the energy. Bringing molecules together costs a gas's entropy here, so a barrier from the separate reactants probably grows too fast with temperature, by roughly 15 kJ/mol in 100 K, and these rates give no reliable activation energy."}, "known_errors": "These calculations missed their check against measurements, in every method. On 31 measured rates of molecules in water, ωB97M-V's barriers are 13 kJ/mol (17%) off on average, which is over a hundredfold in rate. It orders 49 of 53 clearly different pairs of molecules' rates rightly, but its differences are about as far off as the measured ones are large. Against 19 etch rates of Si, Ge and their compounds, each taken as one site's barrier, it's 27 kJ/mol (30%) off, and orders only 16 of 21 clear pairs rightly, so it doesn't predict selectivities. Its 22 activation energies are 30 kJ/mol (51%) too low on average. No molecule tested an oxidation, fluoride's attack on Si, or any bond of Si or Ge but Si–O, and nothing tested HfO₂, ZrO₂, a low-k film or any III–V compound but AlN. For Si–N bonds, ωB97M-V's barriers are 38 kJ/mol (40%) too low on average against six etch rates of silicon nitride, and they wrongly make it faster than silica in dilute HF. Water's own path also runs in such a bath, so a barrier above water's doesn't mean that this etchant slows the step. In our own tests, three new searches in place of the one, with an earlier and less thorough way of following them up, moved 102 barriers by 4 kJ/mol (6%) on average, 13 of them by over 10, and by at most 26. Converging and vibrating the structures again in a triple-zeta basis on every atom moved 21 smaller cases' barriers by 1.2 kJ/mol (1.4%) on average, and by at most 4. The forces leave out the grid's response. Adding it, on a finer grid, moved 34 structures' free energies by 0.3 kJ/mol on average (0.4% of a typical barrier), and by at most 3.", "separate_reactants": {"about": "The zero of every level is the cluster alone at 1 mol/L, and the etchant together with its waters at 1 mol/L, each in the continuum. The etchant's waters are arranged as in a further search, for forms with fewer hydrogen bonds, whose softer vibrations lower the free energy. ", "cluster": {"centre": "Si2", "centre's_charge": 1.73, "centre's_neighbours": [{"atoms": "Si2–N5", "group": "NH₂, which leaves", "length_ang": 1.724, "bond_order": 0.8, "charge": -1.06, "hydrogen_bonds_accepted": 0}, {"atoms": "Si2–N1", "group": "NH₂", "length_ang": 1.724, "bond_order": 0.8, "charge": -1.06, "hydrogen_bonds_accepted": 0, "angle_from_the_leaving_atom": 103}, {"atoms": "Si2–N3", "group": "NH₂", "length_ang": 1.724, "bond_order": 0.8, "charge": -1.06, "hydrogen_bonds_accepted": 0, "angle_from_the_leaving_atom": 103}, {"atoms": "Si2–N4", "group": "NH₂", "length_ang": 1.724, "bond_order": 0.8, "charge": -1.06, "hydrogen_bonds_accepted": 0, "angle_from_the_leaving_atom": 123}], "highest_filled_eV": -9.204, "lowest_empty_eV": 0.841}, "etchant_with_its_waters": {"molecules": "OH⁻ + 6 H₂O", "highest_filled_eV": -10.06}}, "mechanism": "associative: the centre takes a new group, and the bond breaks afterwards", "lowest_path_found": [{"point": "the reactants' complex", "molecules": "SiH₈N₄ + OH⁻ + 6 H₂O", "free_energy_at_25_C_kJ_per_mol": {"ωB97M-V": 24.1, "PBE0-D3(BJ)": 14.9, "r²SCAN-D4": 14.9, "LC-ωPBE-D3(BJ)": 23.6, "ωB97M-V in C-PCM": 31.2}, "energy_without_thermal_terms_by_ωB97M-V_kJ_per_mol": -51.3, "centre": "Si2", "centre's_charge": 1.74, "centre's_neighbours": [{"atoms": "Si2–N5", "group": "NH₂, which leaves", "length_ang": 1.735, "bond_order": 0.76, "charge": -1.03, "hydrogen_bonds_accepted": 1}, {"atoms": "Si2–N1", "group": "NH₂", "length_ang": 1.729, "bond_order": 0.79, "charge": -1.02, "hydrogen_bonds_accepted": 1, "angle_from_the_leaving_atom": 104}, {"atoms": "Si2–N3", "group": "NH₂", "length_ang": 1.711, "bond_order": 0.82, "charge": -1.04, "hydrogen_bonds_accepted": 0, "angle_from_the_leaving_atom": 120}, {"atoms": "Si2–N4", "group": "NH₂", "length_ang": 1.732, "bond_order": 0.78, "charge": -1.02, "hydrogen_bonds_accepted": 1, "angle_from_the_leaving_atom": 104}]}, {"point": "saddle 1", "what": "Between the two ends of its descents, Si2–O6 forms.", "unstable_mode_per_cm": "107i", "that_mode_mostly_changes": ["Si2–O6"], "free_energy_at_25_C_kJ_per_mol": {"ωB97M-V": 61.3, "PBE0-D3(BJ)": 55.8, "r²SCAN-D4": 53.7, "LC-ωPBE-D3(BJ)": 61.1, "ωB97M-V in C-PCM": 71.9}, "energy_without_thermal_terms_by_ωB97M-V_kJ_per_mol": -17.0, "centre": "Si2", "centre's_charge": 1.72, "centre's_neighbours": [{"atoms": "Si2–N5", "group": "NH₂, which leaves", "length_ang": 1.767, "bond_order": 0.72, "charge": -1.01, "hydrogen_bonds_accepted": 1}, {"atoms": "Si2–N1", "group": "NH₂", "length_ang": 1.741, "bond_order": 0.77, "charge": -1.01, "hydrogen_bonds_accepted": 1, "angle_from_the_leaving_atom": 100}, {"atoms": "Si2–N3", "group": "NH₂", "length_ang": 1.742, "bond_order": 0.76, "charge": -1.0, "hydrogen_bonds_accepted": 1, "angle_from_the_leaving_atom": 105}, {"atoms": "Si2–N4", "group": "NH₂", "length_ang": 1.747, "bond_order": 0.75, "charge": -0.99, "hydrogen_bonds_accepted": 1, "angle_from_the_leaving_atom": 100}, {"atoms": "Si2–O6", "group": "OH", "length_ang": 2.557, "bond_order": 0.15, "charge": -0.91, "hydrogen_bonds_accepted": 2, "angle_from_the_leaving_atom": 178}]}, {"point": "intermediate 1", "what": "an adduct", "molecules": "SiH₉N₄O⁻ + 6 H₂O", "free_energy_at_25_C_kJ_per_mol": {"ωB97M-V": 33.4, "PBE0-D3(BJ)": 28.1, "r²SCAN-D4": 25.0, "LC-ωPBE-D3(BJ)": 31.9, "ωB97M-V in C-PCM": 43.9}, "energy_without_thermal_terms_by_ωB97M-V_kJ_per_mol": -55.7, "centre": "Si2", "centre's_charge": 1.69, "centre's_neighbours": [{"atoms": "Si2–N5", "group": "NH₂, which leaves", "length_ang": 1.856, "bond_order": 0.6, "charge": -1.0, "hydrogen_bonds_accepted": 1}, {"atoms": "Si2–N1", "group": "NH₂", "length_ang": 1.777, "bond_order": 0.71, "charge": -0.99, "hydrogen_bonds_accepted": 1, "angle_from_the_leaving_atom": 91}, {"atoms": "Si2–N3", "group": "NH₂", "length_ang": 1.777, "bond_order": 0.71, "charge": -0.99, "hydrogen_bonds_accepted": 1, "angle_from_the_leaving_atom": 94}, {"atoms": "Si2–N4", "group": "NH₂", "length_ang": 1.778, "bond_order": 0.71, "charge": -0.98, "hydrogen_bonds_accepted": 1, "angle_from_the_leaving_atom": 90}, {"atoms": "Si2–O10", "group": "OH", "length_ang": 1.858, "bond_order": 0.47, "charge": -0.87, "hydrogen_bonds_accepted": 2, "angle_from_the_leaving_atom": 179}]}, {"point": "saddle 2", "what": "Between the two ends of its descents, H26 moves from O9 to N4.", "unstable_mode_per_cm": "945i", "that_mode_mostly_changes": ["N4–H26", "O9–H26"], "free_energy_at_25_C_kJ_per_mol": {"ωB97M-V": 33.4, "PBE0-D3(BJ)": 24.1, "r²SCAN-D4": 18.9, "LC-ωPBE-D3(BJ)": 29.1, "ωB97M-V in C-PCM": 44.3}, "energy_without_thermal_terms_by_ωB97M-V_kJ_per_mol": -42.0, "note": "By ωB97M-V, with the thermal terms, it lies under a neighbouring minimum, and so is no barrier from that side.", "centre": "Si2", "centre's_charge": 1.69, "centre's_neighbours": [{"atoms": "Si2–N5", "group": "NH₂, which leaves", "length_ang": 1.772, "bond_order": 0.73, "charge": -1.01, "hydrogen_bonds_accepted": 1}, {"atoms": "Si2–N1", "group": "NH₂", "length_ang": 1.769, "bond_order": 0.72, "charge": -0.99, "hydrogen_bonds_accepted": 1, "angle_from_the_leaving_atom": 123}, {"atoms": "Si2–N3", "group": "NH₂", "length_ang": 1.771, "bond_order": 0.72, "charge": -1.01, "hydrogen_bonds_accepted": 1, "angle_from_the_leaving_atom": 116}, {"atoms": "Si2–N4", "group": "NH₂", "length_ang": 1.903, "bond_order": 0.53, "charge": -0.9, "hydrogen_bonds_accepted": 1, "angle_from_the_leaving_atom": 92}, {"atoms": "Si2–O6", "group": "OH", "length_ang": 1.831, "bond_order": 0.49, "charge": -0.86, "hydrogen_bonds_accepted": 2, "angle_from_the_leaving_atom": 90}], "other_changing_bonds": [{"atoms": "N4–H26", "length_ang": 1.336, "bond_order": 0.41}, {"atoms": "O9–H26", "length_ang": 1.187, "bond_order": 0.46}], "other_imaginary_modes_counted_as_real_per_cm": ["12i"]}, {"point": "intermediate 2", "what": "an adduct", "molecules": "SiH₁₀N₄O + OH⁻ + 5 H₂O", "free_energy_at_25_C_kJ_per_mol": {"ωB97M-V": 12.4, "PBE0-D3(BJ)": 6.1, "r²SCAN-D4": -2.3, "LC-ωPBE-D3(BJ)": 13.0, "ωB97M-V in C-PCM": 17.8}, "energy_without_thermal_terms_by_ωB97M-V_kJ_per_mol": -75.4, "note": "It's the same molecule as intermediate 3, but for its conformer and any protons away from the centre, with a like group named as the one that leaves. So no saddle need be crossed between them.", "centre": "Si2", "centre's_charge": 1.71, "centre's_neighbours": [{"atoms": "Si2–N5", "group": "NH₂, which leaves", "length_ang": 1.826, "bond_order": 0.62, "charge": -0.98, "hydrogen_bonds_accepted": 1}, {"atoms": "Si2–N1", "group": "NH₂", "length_ang": 1.769, "bond_order": 0.71, "charge": -1.0, "hydrogen_bonds_accepted": 1, "angle_from_the_leaving_atom": 94}, {"atoms": "Si2–N3", "group": "NH₂", "length_ang": 1.735, "bond_order": 0.8, "charge": -1.04, "hydrogen_bonds_accepted": 0, "angle_from_the_leaving_atom": 97}, {"atoms": "Si2–N4", "group": "NH₃", "length_ang": 2.109, "bond_order": 0.35, "charge": -0.77, "hydrogen_bonds_accepted": 0, "angle_from_the_leaving_atom": 178}, {"atoms": "Si2–O10", "group": "OH", "length_ang": 1.677, "bond_order": 0.7, "charge": -0.93, "hydrogen_bonds_accepted": 1, "angle_from_the_leaving_atom": 93}]}, {"point": "intermediate 3", "what": "an adduct", "molecules": "SiH₁₀N₄O + OH⁻ + 5 H₂O", "free_energy_at_25_C_kJ_per_mol": {"ωB97M-V": 16.1, "PBE0-D3(BJ)": 10.6, "r²SCAN-D4": 4.3, "LC-ωPBE-D3(BJ)": 15.9, "ωB97M-V in C-PCM": 28.6}, "energy_without_thermal_terms_by_ωB97M-V_kJ_per_mol": -77.0, "note": "It's the same molecule as intermediate 2, but for its conformer and any protons away from the centre, with a like group named as the one that leaves. So no saddle need be crossed between them.", "centre": "Si2", "centre's_charge": 1.72, "centre's_neighbours": [{"atoms": "Si2–N5", "group": "NH₃, which leaves", "length_ang": 2.161, "bond_order": 0.32, "charge": -0.78, "hydrogen_bonds_accepted": 0}, {"atoms": "Si2–N1", "group": "NH₂", "length_ang": 1.762, "bond_order": 0.73, "charge": -1.0, "hydrogen_bonds_accepted": 1, "angle_from_the_leaving_atom": 85}, {"atoms": "Si2–N3", "group": "NH₂", "length_ang": 1.76, "bond_order": 0.73, "charge": -1.0, "hydrogen_bonds_accepted": 1, "angle_from_the_leaving_atom": 83}, {"atoms": "Si2–N4", "group": "NH₂", "length_ang": 1.757, "bond_order": 0.75, "charge": -1.0, "hydrogen_bonds_accepted": 1, "angle_from_the_leaving_atom": 85}, {"atoms": "Si2–O11", "group": "OH", "length_ang": 1.715, "bond_order": 0.63, "charge": -0.95, "hydrogen_bonds_accepted": 1, "angle_from_the_leaving_atom": 179}]}, {"point": "saddle 3", "what": "Between the two ends of its descents, Si2–N5 breaks and H31 moves from O11 to O10.", "unstable_mode_per_cm": "154i", "that_mode_mostly_changes": ["Si2–N5"], "free_energy_at_25_C_kJ_per_mol": {"ωB97M-V": 16.0, "PBE0-D3(BJ)": 11.8, "r²SCAN-D4": 5.8, "LC-ωPBE-D3(BJ)": 18.2, "ωB97M-V in C-PCM": 25.5}, "energy_without_thermal_terms_by_ωB97M-V_kJ_per_mol": -71.9, "note": "By ωB97M-V, with the thermal terms, it lies under a neighbouring minimum, and so is no barrier from that side.", "centre": "Si2", "centre's_charge": 1.75, "centre's_neighbours": [{"atoms": "Si2–N5", "group": "NH₃, which leaves", "length_ang": 2.445, "bond_order": 0.21, "charge": -0.81, "hydrogen_bonds_accepted": 0}, {"atoms": "Si2–N1", "group": "NH₂", "length_ang": 1.753, "bond_order": 0.74, "charge": -1.0, "hydrogen_bonds_accepted": 1, "angle_from_the_leaving_atom": 82}, {"atoms": "Si2–N3", "group": "NH₂", "length_ang": 1.749, "bond_order": 0.74, "charge": -1.0, "hydrogen_bonds_accepted": 1, "angle_from_the_leaving_atom": 80}, {"atoms": "Si2–N4", "group": "NH₂", "length_ang": 1.748, "bond_order": 0.76, "charge": -1.0, "hydrogen_bonds_accepted": 1, "angle_from_the_leaving_atom": 82}, {"atoms": "Si2–O11", "group": "OH", "length_ang": 1.683, "bond_order": 0.69, "charge": -0.95, "hydrogen_bonds_accepted": 1, "angle_from_the_leaving_atom": 178}], "other_changing_bonds": [{"atoms": "O10–H31", "length_ang": 1.565, "bond_order": 0.19}, {"atoms": "O11–H31", "length_ang": 1.024, "bond_order": 0.66}]}, {"point": "the products' complex", "molecules": "SiH₆N₃O⁻ + NH₃ + 6 H₂O", "free_energy_at_25_C_kJ_per_mol": {"ωB97M-V": -41.3, "PBE0-D3(BJ)": -48.2, "r²SCAN-D4": -51.9, "LC-ωPBE-D3(BJ)": -39.4, "ωB97M-V in C-PCM": -38.2}, "energy_without_thermal_terms_by_ωB97M-V_kJ_per_mol": -113.4, "centre": "Si2", "centre's_charge": 1.76, "centre's_neighbours": [{"atoms": "Si2–N5", "group": "NH₃, which leaves", "length_ang": 5.769, "bond_order": 0, "charge": -0.84, "hydrogen_bonds_accepted": 1}, {"atoms": "Si2–N1", "group": "NH₂", "length_ang": 1.749, "bond_order": 0.72, "charge": -1.02, "hydrogen_bonds_accepted": 1}, {"atoms": "Si2–N3", "group": "NH₂", "length_ang": 1.732, "bond_order": 0.78, "charge": -1.06, "hydrogen_bonds_accepted": 0}, {"atoms": "Si2–N4", "group": "NH₂", "length_ang": 1.757, "bond_order": 0.71, "charge": -1.02, "hydrogen_bonds_accepted": 1}, {"atoms": "Si2–O6", "group": "O", "length_ang": 1.604, "bond_order": 0.9, "charge": -1.04, "hydrogen_bonds_accepted": 3}], "imaginary_modes_counted_as_real_per_cm": ["30i"]}], "barrier": {"at_25_C_kJ_per_mol": {"ωB97M-V": 61.3, "PBE0-D3(BJ)": 55.8, "r²SCAN-D4": 53.7, "LC-ωPBE-D3(BJ)": 61.1, "ωB97M-V in C-PCM": 71.9}, "range_over_the_methods_kJ_per_mol": 18.2, "that_range_as_percent_of_ωB97M-V's_barrier": 30, "by_ωB97M-V_it_runs": "from the separate reactants to saddle 1", "its_parts_by_ωB97M-V_kJ_per_mol": {"energy_in_a_vacuum": -23.3, "the_continuum": 6.3, "zero_point_energy": 16.5, "thermal_enthalpy": -6.8, "minus_T_times_entropy": 68.6}, "the_same_rise_by_the_structures'_B3LYP-D4_kJ_per_mol": 59.9}, "rates": [{"celsius": 25, "barrier_by_ωB97M-V_kJ_per_mol": 61.3, "log10_of_the_rate_per_second_with_1_mol_per_L_of_etchant": {"ωB97M-V": 2.1, "PBE0-D3(BJ)": 3.0, "r²SCAN-D4": 3.4, "LC-ωPBE-D3(BJ)": 2.1, "ωB97M-V in C-PCM": 0.2}, "log10_of_the_dilute_rate_constant_from_the_separate_reactants_by_ωB97M-V_L_per_mol_s": 2.1}, {"celsius": 80, "barrier_by_ωB97M-V_kJ_per_mol": 73.8, "log10_of_the_rate_per_second_with_1_mol_per_L_of_etchant": {"ωB97M-V": 2.0, "PBE0-D3(BJ)": 2.8, "r²SCAN-D4": 3.1, "LC-ωPBE-D3(BJ)": 2.0, "ωB97M-V in C-PCM": 0.4}}], "net_reaction": {"about": "That bond's reaction with the neutral reagent, between separate molecules in the continuum with no explicit water, each at 1 mol/L but for water, which is pure. Against eight measured equilibria, ωB97M-V's net reactions are 28 kJ/mol (109%) too favourable for the four in which HF replaces a borate's OH, and 6 (47%) off on average for the rest.", "smiles": "N[Si](N)(N)N + O >> N + N[Si](N)(N)O", "free_energy_at_25_C_kJ_per_mol": {"ωB97M-V": -51.2, "PBE0-D3(BJ)": -48.8, "r²SCAN-D4": -53.6, "LC-ωPBE-D3(BJ)": -48.7, "CCSD(T)": -50.5, "ωB97M-V in C-PCM": -54.9}, "energy_without_thermal_terms_by_ωB97M-V_kJ_per_mol": -41.9}, "other_saddles_or_held_points": {"about": "These are the structures' own B3LYP-D4 energies, with no thermal terms, above the reactants' complex. None is on the paths above.", "list": [{"between": ["intermediate 3", "intermediate 1"], "is_a_saddle": true, "energy_kJ_per_mol": 18.0, "changing_bonds_ang": ["N–H 1.37", "O–H 1.17"]}]}, "starts_in_the_search": 8180, "series": ["Si–NH₂, with NH₂ or OH on the centre, in which what changes is the number of OH groups on the centre", "Si–NH₂, with NH₂ or F on the centre, in which what changes is the number of F groups on the centre", "Si–NH₂, with NH₂ or NHSiH₃ on the centre, in which what changes is the number of NHSiH₃ groups on the centre", "Si(NH₂)₃ bound to N, in which what changes is the group that leaves", "Si(NH₂)₃–NH₂ with each etchant"], "structures_ang": {"the separate cluster": ["N -1.198 -1.166 0.421", "Si 0.000 -0.001 -0.001", "N 0.064 1.573 0.702", "N -0.334 0.322 -1.661", "N 1.466 -0.730 0.536", "H -1.166 -1.616 1.333", "H -2.162 -1.032 0.125", "H -0.646 2.262 0.464", "H 0.356 1.682 1.670", "H -0.529 -0.448 -2.296", "H 0.169 1.063 -2.143", "H 2.333 -0.197 0.517", "H 1.647 -1.711 0.332"], "the reactants' complex": ["N -0.336 -1.985 2.258", "Si 0.002 -1.805 0.572", "N -1.057 -0.553 0.084", "N -0.286 -3.049 -0.598", "N 1.717 -1.551 0.509", "O 2.028 1.177 -0.360", "O -1.913 1.892 -2.157", "O 0.514 -1.845 -3.127", "O 0.639 0.908 -2.703", "O 0.389 0.637 3.401", "O -1.851 2.735 0.406", "O 0.481 2.382 1.380", "H 0.231 -2.639 2.798", "H -1.312 -2.071 2.541", "H -1.109 -0.299 -0.899", "H -1.147 0.280 0.661", "H -1.256 -3.310 -0.779", "H 0.284 -3.893 -0.547", "H 2.259 -2.050 -0.195", "H 2.238 -1.518 1.384", "H 1.964 0.236 -0.064", "H -2.118 2.656 -2.716", "H -1.897 2.247 -1.226", "H 0.537 -0.875 -2.947", "H 0.238 -2.258 -2.275", "H 1.137 1.045 -1.856", "H -0.263 1.262 -2.524", "H 0.418 1.284 2.632", "H 0.144 -0.232 3.012", "H -2.088 3.666 0.517", "H -0.899 2.637 0.811", "H 0.862 3.211 1.702", "H 1.449 1.679 0.305"], "saddle 1": ["N -1.117 -0.330 1.322", "Si 0.187 -0.723 0.238", "N 1.740 -0.035 0.623", "N -0.201 -0.807 -1.464", "N 0.355 -2.446 0.594", "O -0.129 1.752 -0.319", "O 3.188 0.367 -1.786", "O -2.102 -3.651 -0.120", "O -2.896 -1.398 -1.710", "O 1.327 2.386 -2.339", "O -0.018 1.023 3.575", "O 0.522 3.095 1.775", "H -1.768 -1.095 1.500", "H -1.646 0.512 1.105", "H 2.749 0.114 -0.932", "H 1.757 0.959 0.841", "H 0.003 0.039 -1.992", "H 0.213 -1.605 -1.951", "H 0.504 -2.667 1.580", "H 1.083 -2.931 0.067", "H 0.795 2.220 -3.130", "H 2.602 1.091 -2.107", "H -1.054 1.911 -0.552", "H -2.500 -2.945 -0.671", "H -1.223 -3.265 0.146", "H -1.934 -1.117 -1.629", "H -3.383 -0.773 -1.153", "H 0.714 2.142 -1.544", "H 2.258 -0.541 1.342", "H 0.201 1.827 3.051", "H -0.400 0.427 2.881", "H -0.050 3.873 1.831", "H 0.222 2.592 0.925"], "intermediate 1": ["N 0.950 -1.074 1.085", "Si -0.137 -0.196 -0.013", "N 0.054 -0.388 -1.768", "N -1.292 0.998 0.621", "N -1.417 -1.531 0.140", "O 3.479 0.222 -1.209", "O 0.287 3.166 -1.763", "O -2.061 -1.819 2.788", "O 2.152 -2.117 -2.217", "O 1.143 1.145 -0.143", "O 0.272 -0.290 3.645", "O -2.417 2.228 -1.577", "H 1.948 -0.919 0.958", "H 0.782 -2.073 1.192", "H 0.403 0.417 -2.287", "H -0.751 -0.770 -2.260", "H -2.073 1.753 -0.755", "H -0.905 1.833 1.057", "H -2.279 -1.315 -0.366", "H -1.102 -2.430 -0.231", "H 2.647 0.593 -0.815", "H 0.640 2.456 -1.165", "H -0.671 2.963 -1.804", "H 3.181 -0.631 -1.588", "H -1.347 -1.313 3.223", "H 1.342 -1.540 -2.040", "H 2.138 -2.782 -1.512", "H -1.840 -1.735 1.800", "H -2.030 0.629 1.220", "H 1.377 1.516 0.719", "H 0.559 -0.522 2.707", "H -3.045 2.885 -1.243", "H 0.013 0.642 3.599"], "saddle 2": ["N -1.425 -0.555 -0.331", "Si 0.256 -0.222 -0.766", "N 1.325 0.666 0.332", "N -0.256 1.426 -1.567", "N 0.996 -0.796 -2.271", "O 0.712 -1.793 0.057", "O 3.512 0.338 -1.470", "O -0.537 -4.044 -0.710", "O -1.411 3.079 -0.051", "O 0.054 -1.850 2.718", "O -0.734 2.734 2.475", "O -1.869 0.172 2.339", "H -1.681 -1.537 -0.240", "H -2.145 -0.081 -0.873", "H 2.956 0.592 -0.690", "H 1.127 1.652 0.487", "H -0.868 1.282 -2.375", "H 0.556 1.927 -1.938", "H 0.704 -0.366 -3.146", "H 1.081 -1.802 -2.401", "H 0.324 -1.862 1.765", "H 2.815 -0.135 -1.987", "H 1.662 -1.972 0.011", "H -0.824 -4.463 0.114", "H -0.071 -3.211 -0.420", "H -0.884 2.285 -0.760", "H -2.359 2.887 -0.101", "H -0.623 -1.137 2.740", "H 1.528 0.228 1.228", "H 0.230 2.641 2.495", "H -0.963 2.891 1.504", "H -1.731 -0.031 1.369", "H -1.457 1.058 2.462"], "intermediate 2": ["N -1.703 -0.523 0.868", "Si -0.432 -1.074 -0.233", "N 0.031 -2.742 -0.350", "N 0.779 -1.062 1.494", "N -1.529 -1.046 -1.693", "O -1.302 2.236 1.203", "O -0.606 2.478 -1.541", "O -3.000 1.169 -2.103", "O 3.730 -1.356 0.452", "O 0.567 0.117 -0.861", "O 2.726 1.020 0.276", "O 1.312 2.024 2.274", "H -1.693 -0.859 1.830", "H -2.654 -0.606 0.511", "H 0.707 -3.217 0.239", "H -0.261 -3.316 -1.135", "H 0.446 -1.718 2.205", "H 1.749 -1.321 1.278", "H -1.008 -1.134 -2.568", "H -2.461 0.315 -1.913", "H -1.475 1.256 1.105", "H -0.134 1.626 -1.348", "H 1.408 0.440 -0.391", "H -1.079 2.508 0.286", "H -3.572 1.282 -1.330", "H 3.395 -0.399 0.330", "H 3.515 -1.804 -0.379", "H -2.205 -1.813 -1.694", "H 0.821 -0.137 1.934", "H 3.151 1.640 -0.334", "H -1.498 2.166 -1.819", "H 1.869 1.709 1.497", "H 0.407 2.141 1.910"], "intermediate 3": ["N 1.622 0.902 1.796", "Si 0.637 -0.142 0.775", "N 0.607 0.195 -0.953", "N 0.120 -1.733 1.311", "N 2.504 -1.119 0.297", "O -0.685 3.349 0.602", "O -2.100 -2.558 -0.295", "O -0.600 -1.799 -2.522", "O -2.727 0.191 -2.744", "O -3.001 -0.092 -0.141", "O -0.828 0.666 1.157", "O 2.177 3.211 0.355", "H 1.106 1.341 2.559", "H 2.497 0.539 2.170", "H 2.375 -1.856 -0.402", "H 0.001 0.972 -1.210", "H 0.806 -2.466 1.475", "H -0.522 -1.707 2.103", "H 2.939 -1.562 1.110", "H 3.199 -0.473 -0.087", "H -0.780 2.384 0.814", "H -2.900 0.129 -1.750", "H -1.279 -2.405 0.239", "H -1.179 -2.219 -1.844", "H -0.118 -1.114 -1.979", "H 2.393 2.952 -0.554", "H -2.014 -0.464 -2.876", "H -2.549 -1.652 -0.231", "H -3.849 0.073 0.294", "H 0.278 3.450 0.457", "H -1.664 0.362 0.680", "H 2.043 2.344 0.843", "H 1.491 0.303 -1.447"], "saddle 3": ["N 1.578 0.893 1.788", "Si 0.534 -0.100 0.789", "N 0.623 0.168 -0.938", "N 0.110 -1.720 1.289", "N 2.664 -1.190 0.280", "O -0.729 3.392 0.567", "O -2.141 -2.544 -0.274", "O -0.626 -1.806 -2.505", "O -2.703 0.230 -2.729", "O -3.033 -0.067 -0.127", "O -0.907 0.695 1.139", "O 2.126 3.220 0.369", "H 1.096 1.310 2.586", "H 2.454 0.491 2.116", "H 2.547 -1.926 -0.421", "H 0.064 0.965 -1.244", "H 0.840 -2.422 1.378", "H -0.459 -1.738 2.136", "H 3.092 -1.632 1.097", "H 3.359 -0.540 -0.095", "H -0.844 2.434 0.786", "H -2.895 0.165 -1.741", "H -1.318 -2.389 0.255", "H -1.212 -2.217 -1.828", "H -0.127 -1.134 -1.963", "H 2.357 2.966 -0.537", "H -2.001 -0.440 -2.853", "H -2.590 -1.641 -0.215", "H -3.875 0.124 0.309", "H 0.239 3.476 0.440", "H -1.759 0.388 0.661", "H 1.996 2.351 0.853", "H 1.541 0.237 -1.370"], "the products' complex": ["N 2.370 -0.036 -1.020", "Si 1.771 -0.177 0.618", "N 2.742 -1.434 1.309", "N 1.945 1.424 1.322", "N -3.920 0.753 0.463", "O 0.221 -0.575 0.717", "O 0.917 -1.910 -2.563", "O 0.152 3.086 -0.122", "O -1.446 0.890 -0.789", "O -0.568 -2.813 -0.361", "O -1.187 0.351 2.757", "O -1.108 -0.125 -3.334", "H 2.246 0.869 -1.475", "H 3.331 -0.342 -1.174", "H 2.381 -1.897 2.142", "H 3.744 -1.284 1.415", "H 2.885 1.822 1.292", "H 1.596 1.521 2.277", "H -4.020 -0.129 0.971", "H -4.725 0.823 -0.163", "H -0.648 0.004 1.984", "H 0.396 -2.364 -1.861", "H 1.455 -1.245 -2.050", "H 0.817 2.554 0.391", "H -0.500 2.405 -0.404", "H -2.343 0.837 -0.348", "H -0.839 0.319 -0.237", "H -0.256 -1.969 0.107", "H -0.162 -3.541 0.131", "H -1.291 0.261 -2.443", "H -1.540 1.197 2.445", "H -4.022 1.500 1.155", "H -0.393 -0.777 -3.153"]}, "run_times": ["search by a learned potential (OrbMol-v2) plus a model of solvation (33 atoms): 870 s on 32 vCPUs (Intel Xeon).", "convergence of saddles, with the descents to their ends, by B3LYP-D4 in C-PCM water, in PySCF, 4 runs (33 atoms): 751 to 885 s each on 8 vCPUs (AMD EPYC, Intel Xeon).", "relaxation of the lowest candidates by B3LYP-D4 in C-PCM water, in PySCF, 5 runs (33 atoms): 421 to 649 s each on 8 vCPUs (AMD EPYC).", "vibrations by B3LYP-D4 in C-PCM water, in PySCF, 8 runs (33 atoms): 679 to 1,181 s each on 32 vCPUs (AMD EPYC, Intel Xeon).", "def2-TZVPD single points in PySCF, in four functionals in SMD water, and in ωB97M-V also in C-PCM and a vacuum, 9 runs (33 atoms): 637 to 1,024 s each on 8 vCPUs (AMD EPYC, Intel Xeon).", "search by a learned potential (OrbMol-v2) plus a model of solvation, 3 runs (12 to 20 atoms): 99 to 803 s each on 16 vCPUs (AMD EPYC).", "relaxation of the lowest candidates by B3LYP-D4 in C-PCM water, in PySCF, 5 runs (3 to 20 atoms): 17 to 267 s each on 4 vCPUs (AMD EPYC, Intel Xeon).", "vibrations by B3LYP-D4 in C-PCM water, in PySCF, 4 runs (3 to 13 atoms): 7 to 191 s each on 4 vCPUs (AMD EPYC).", "vibrations by B3LYP-D4 in C-PCM water, in PySCF (20 atoms): 323 s on 16 vCPUs (AMD EPYC).", "search by a learned potential (OrbMol-v2) plus a model of solvation, 2 runs (3 to 4 atoms): 10 to 14 s each on 4 vCPUs (AMD EPYC).", "def2-TZVPD single points in PySCF, in four functionals in SMD water, and in ωB97M-V also in C-PCM and a vacuum, 5 runs (3 to 20 atoms): 14 to 290 s each on 4 vCPUs (AMD EPYC)."]}